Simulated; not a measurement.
{"formula": "Mg6NiCrO8", "space_group": "P4/mmm", "property": "relaxed structure and formation energy", "method": {"name": "r²SCAN+U (U = 2.4 eV on Ni and 1 eV on Cr)", "program": "dft", "known_error": "On oxides and halides with a U in our tests, it missed measured formation enthalpies by 0.03 eV per atom and volumes by 1% on average. Its competing phases and elements may have used any of our builds. Put on one zero, their energies agreed within 0.13 meV per atom in nine of ten, but about one magnetic run in fifty ended in another state."}, "notes": ["A learned potential took the relaxation's first steps, and DFT finished it. No distortion of lower symmetry was looked for, except any that an order of spins or orbitals brings, so the crystal may be unstable against one.", "The hull is built from a list of measured and predicted phases of these elements, in the same method. Most of those were relaxed by a learned potential and then loosely by DFT, which in a few left the potential's cell as it was.", "The energies of the metals with a U, and of O₂, F₂ and Cl₂, each have a shift that is fitted to measured formation enthalpies.", "A label such as Mg1 counts that element's sites, in the structure's order.", "The formation energy is relative to hcp Mg, Ni's fitted energy, Cr's fitted energy and O₂'s fitted energy.", "In our tests on oxides, the gap in r²SCAN with a U missed measured ones by 0.5 eV on average, and was about as often too wide as too narrow.", "r²SCAN+U can choose the wrong magnetic order, or give one to a crystal that really has none."], "caution": "Some of these results are doubtful; see the notes after them.", "structure": {"cell": {"a": 4.179, "c": 8.654}, "sites": [["Mg", "1a", 0, 0, 0], ["Mg", "1b", 0, 0, 0.5], ["Mg", "4i", 0, 0.5, 0.2429], ["Ni", "1c", 0.5, 0.5, 0], ["Cr", "1d", 0.5, 0.5, 0.5], ["O", "2e", 0, 0.5, 0.5], ["O", "2f", 0, 0.5, 0], ["O", "2g", 0, 0, 0.2507], ["O", "2h", 0.5, 0.5, 0.2396]], "relaxed_in": "r²SCAN+U (U = 2.4 eV on Ni and 1 eV on Cr)", "before_relaxation": {"source": "a calculated one from the Alexandria database", "space_group": "P4/mmm", "cell": {"a": 4.307, "c": 8.438}, "sites": [["Mg", "1a", 0, 0, 0], ["Mg", "1b", 0, 0, 0.5], ["Mg", "4i", 0, 0.5, 0.2481], ["Ni", "1c", 0.5, 0.5, 0], ["Cr", "1d", 0.5, 0.5, 0.5], ["O", "2e", 0, 0.5, 0.5], ["O", "2f", 0, 0.5, 0], ["O", "2g", 0, 0, 0.25], ["O", "2h", 0.5, 0.5, 0.2523]]}}, "values": {"formation_energy_eV_per_atom": -2.638, "energy_above_hull_meV_per_atom": 111, "band_gap_eV": 1.1, "density_g_per_cm3": 4.23, "volume_Å3_per_atom": 9.44, "magnetic_order": "antiferromagnetic", "kind_of_order_is_decided_in_this_method": true, "net_moment_μB_per_formula_unit": 0.0, "dimensions_of_bonding": 3, "is_polar": false, "nearest_neighbours_Å": {"Ni–O": 2.07, "Cr–O": 2.09, "Mg–O": 2.09}, "neighbours": {"Mg1, Mg2 and Mg3": "6 O at 2.09 to 2.23 Å [MgO₆ octahedron]", "Ni": "6 O (2 at 2.07 and 4 at 2.09 Å) [NiO₆ octahedron]", "Cr": "6 O (4 at 2.09 and 2 at 2.25 Å) [CrO₆ octahedron]", "O1": "4 Mg (2 at 2.09 and 2 at 2.23 Å) and 2 Cr at 2.09 Å", "O2": "4 Mg (2 at 2.09 and 2 at 2.10 Å) and 2 Ni at 2.09 Å", "O3": "6 Mg (4 at 2.09, 1 at 2.16 and 1 at 2.17 Å)", "O4": "1 Ni at 2.07 Å, 4 Mg at 2.09 Å and 1 Cr at 2.25 Å"}, "shortest_distances_of_other_pairs_Å": {"Mg–Mg": 2.95, "Mg–Ni": 2.95, "Mg–Cr": 2.95}, "lowest_mixture_of_other_formulas": [{"formula": "MgO", "space_group": "Fm-3m", "share_of_atoms": 0.5, "formation_energy_eV_per_atom": -3.047, "structure_is_from": "the Materials Project"}, {"formula": "Mg3NiO4", "space_group": "Pm-3m", "share_of_atoms": 0.25, "formation_energy_eV_per_atom": -2.607, "structure_is_from": "the Materials Project"}, {"formula": "MgCr2O4", "space_group": "Fd-3m", "share_of_atoms": 0.219, "formation_energy_eV_per_atom": -2.621, "structure_is_from": "the Materials Project"}, {"formula": "Ni", "share_of_atoms": 0.031}], "energy_above_that_mixture_meV_per_atom": 111}, "notes_on_the_results": {"notes": ["Through its 6 O, Mg1 shares edges with 8 Mg and 4 Ni, and corners with 6 Mg (Mg–O–Mg 180°). Through its 6 O, Mg2 shares edges with 8 Mg and 4 Cr, and corners with 6 Mg (Mg–O–Mg 180°). Through its 6 O, Mg3 shares edges with 8 Mg, 2 Ni and 2 Cr, and corners with 6 Mg (Mg–O–Mg 176 to 180°). Through its 6 O, Ni shares edges with 12 Mg, and corners with 4 Ni (Ni–O–Ni 180°) and 2 Cr. Through its 6 O, Cr shares edges with 12 Mg, and corners with 2 Ni and 4 Cr (Cr–O–Cr 180°).", "Another structure of this formula, one from the Materials Project in space group P4/mmm too but with its atoms arranged differently, lies 7 meV per atom above the crystal.", "The lowest calculated mixture of competing phases rests on the fitted energy of Ni, with which that metal's compounds are usually off by 0.1 eV for each of its atoms, and seldom by over 0.3. Alloys and other metal-rich compounds of Ni are left out in r²SCAN+U, and one of them might lower the mixture.", "Against the structure on which the magnetic orders were first compared, the lowest one's relaxation strains the crystal by up to 3.4% and shifts atoms by up to 0.14 Å.", "Occupations of the d shells' natural orbitals, out of 1 for each spin, with U = 1 eV on Cr and 2.4 eV on Ni: Ni, majority 1.00 × 3, 0.99 × 2 and minority 1.00 × 3, 0.24, 0.16; Cr, majority 0.99 × 3, 0.93, 0.22 and minority 0.16, 0.12, 0.07, 0.06 × 2.", "The electrons with a U may settle in several states, and this is the lowest that a search found in this cell.", "Whether the band gap is direct is left open, since the calculated cell, of 32 atoms, is nearly 16 copies of a smaller one, whose bands it folds together."]}, "run_times": {"relaxation_and_ground_state": ["The learned potential PET-OMat, first guess at the structure, which DFT may not use (16 atoms): 7 s on 4 vCPUs (AMD EPYC).", "r²SCAN+U single point, 13 runs (spin-polarised): from 14 s (16 atoms, 64 k-points) to 96 s (16 atoms, 180 k-points, light settings) on 4 vCPUs (AMD EPYC), summing to 6.0 min.", "r²SCAN+U single point, 14 runs (spin-polarised): from 11 s (16 atoms, 216 k-points, light settings) to 2.7 min (64 atoms, 360 k-points) on 16 vCPUs (AMD EPYC), summing to 8.2 min.", "r²SCAN+U search for the lowest filling of the orbitals, 3 runs (spin-polarised, light settings): from 16 s (32 atoms, 8 k-points) to 52 s (16 atoms, 18 k-points) on 4 vCPUs (AMD EPYC), summing to 87 s.", "r²SCAN+U relaxation, 8 runs (spin-polarised): from 25 s (16 atoms, 280 k-points, 6 steps) to 4.4 min (64 atoms, 360 k-points, 4 steps) on 16 vCPUs (AMD EPYC), summing to 10 min.", "r²SCAN+U single point (16 atoms, 180 k-points, light settings): 18 s on 4 vCPUs (AMD EPYC).", "r²SCAN+U single point with band energies, 2 runs (32 atoms, 150 k-points, spin-polarised): 18 s (bands at 26 k-points) and 27 s (bands at 65 k-points) on 16 vCPUs (AMD EPYC).", "Together these used 5.7 vCPU-hours."]}}